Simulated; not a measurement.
{"formula": "RbTc2F11", "space_group": "Ibam", "property": "relaxed structure and formation energy", "method": {"name": "r²SCAN", "program": "dft", "known_error": "On oxides and halides in our tests, it missed measured formation enthalpies by 0.07 eV per atom and volumes by 1% on average. Its competing phases and elements may have used any of our builds. Put on one zero, their energies agreed within 0.13 meV per atom in nine of ten, but about one magnetic run in fifty ended in another state."}, "notes": ["A learned potential took the relaxation's first steps, and DFT finished it. No distortion of lower symmetry was looked for, except any that an order of spins or orbitals brings, so the crystal may be unstable against one.", "The hull is built from a list of measured and predicted phases of these elements, in the same method. Most of those were relaxed by a learned potential and then loosely by DFT, which in a few left the potential's cell as it was.", "In our tests the cohesive energies of 22 transition metals missed by 0.4 eV per atom on average, and a compound carries its elements' errors in proportion.", "The density takes Tc's mass number as 98.", "A label such as F1 counts that element's sites, in the structure's order.", "The formation energy is relative to bcc Rb, hcp Tc and F₂ molecules.", "Our list of phases has no other structure of this formula, so none was compared.", "Technetium has no stable isotope, so this crystal is radioactive.", "r²SCAN can choose the wrong magnetic order, or give one to a crystal that really has none."], "caution": "Some of these results are doubtful; see the notes after them.", "values": {"formation_energy_eV_per_atom": -2.46, "energy_above_hull_meV_per_atom": 0, "cohesive_energy_eV_per_atom": 4.1, "band_gap_eV": 0.68, "gap_is_direct": true, "least_direct_gap_eV": 0.68, "density_g_per_cm3": 3.25, "volume_Å3_per_atom": 17.91, "magnetic_order": "antiferromagnetic", "kind_of_order_is_decided_in_this_method": true, "net_moment_μB_per_formula_unit": 0.0, "dimensions_of_bonding": 3, "is_polar": false, "nearest_neighbours_Å": {"Tc–F": 1.85, "Rb–F": 2.93}, "neighbours": {"Rb": "8 F at 2.93 Å", "Tc": "6 F (4 at 1.85, 1 at 1.86 and 1 at 2.02 Å) [TcF₆ octahedron]", "F1": "2 Tc at 2.02 Å (180° apart)", "F2": "1 Tc at 1.86 Å", "F3": "1 Tc at 1.85 Å and 1 Rb at 2.93 Å", "F4": "1 Tc at 1.85 Å and 1 Rb at 2.93 Å"}, "lowest_mixture_of_other_formulas": [{"formula": "RbTcF6", "space_group": "R-3m", "share_of_atoms": 0.571, "formation_energy_eV_per_atom": -2.608, "structure_is_by_analogy": true}, {"formula": "TcF6", "space_group": "Pnma", "share_of_atoms": 0.25, "formation_energy_eV_per_atom": -2.158, "structure_is_from": "the Materials Project"}, {"formula": "TcF4", "space_group": "Fdd2", "share_of_atoms": 0.179, "formation_energy_eV_per_atom": -2.376, "structure_is_from": "our own calculations"}], "energy_above_that_mixture_meV_per_atom": -5}, "structure": {"cell": {"a": 9.195, "b": 9.851, "c": 11.071}, "sites": [["Rb", "4a", 0, 0, 0.25], ["Tc", "8j", 0.1244, 0.3315, 0], ["F", "4d", 0.5, 0, 0], ["F", "8j", 0.2673, 0.6723, 0], ["F", "16k", 0.0064, 0.2586, 0.1188], ["F", "16k", 0.241, 0.4089, 0.118]], "relaxed_in": "r²SCAN", "before_relaxation": {"source": "a calculated one from the Alexandria database", "space_group": "Ibam", "cell": {"a": 9.614, "b": 9.796, "c": 11.4}, "sites": [["Rb", "4a", 0, 0, 0.25], ["Tc", "8j", 0.1421, 0.3453, 0], ["F", "4d", 0.5, 0, 0], ["F", "8j", 0.2301, 0.7024, 0], ["F", "16k", 0.0371, 0.2561, 0.1173], ["F", "16k", 0.2439, 0.4381, 0.1173]]}}, "notes_on_the_results": {"notes": ["The crystal's relaxation moved far from the starting structure.", "Through its 6 F, Tc shares a corner with 1 Tc (Tc–F–Tc 180°). That count leaves out Rb.", "The band gap is direct, at Γ. The valence bands are as high at the zone-boundary point k = (0, 0.5, 0.5), to within 0.01 eV. Here k is in the reciprocal axes of the conventional cell.", "Without a U, the gap in r²SCAN of a compound with moments on an open d shell can be several times too narrow."]}, "run_times": {"relaxation_and_ground_state": ["The learned potential PET-MAD, first guess at the structure, which DFT may not use (28 atoms): 13 s on 4 vCPUs (AMD EPYC).", "r²SCAN single point, 5 runs (28 atoms, 3×3×3 k-mesh): from 6 s (light settings) to 31 s (spin-polarised) on 4 vCPUs (AMD EPYC), summing to 87 s.", "r²SCAN single point, 10 runs (spin-polarised): from 11 s (56 atoms, 16 k-points, light settings) to 35 s (28 atoms, 96 k-points) on 16 vCPUs, summing to 2.9 min.", "r²SCAN relaxation, 2 runs (28 atoms, 45 k-points, spin-polarised): 42 s (9 steps) and 47 s (4 steps) on 16 vCPUs.", "r²SCAN single point with band energies, 2 runs (28 atoms, 96 k-points, spin-polarised): 58 s (bands at 10 k-points) and 1.9 min (bands at 51 k-points) on 16 vCPUs (Intel Xeon).", "Together these used 2.1 vCPU-hours."]}}